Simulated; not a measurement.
{"formula": "ZnBe2Cl6", "space_group": "C2/c", "property": "electric field gradients and quadrupole couplings", "method": {"name": "r²SCAN", "program": "dft", "known_error": "In our tests on 74 crystals, 83 quadrupole couplings of various elements lay typically 10% from the measured ones, and within 25% four times in five, though small ones can be far off."}, "notes": ["The gradients are for atoms at rest. Vzz is the tensor's principal value of largest size. A coupling is the size of eQVzz/h, for the isotope's tabulated quadrupole moment Q (Stone, IAEA, INDC(NDS)-0833, 2021). A site's number counts its element's sites in the structure's order.", "The remaining notes are on the crystal's structure and ground state.", "The gap of a halide in r²SCAN is typically 25 to 35% too narrow, by our tests."], "caution": "Some of these results are doubtful; see the notes after them.", "structure": {"cell": {"a": 12.336, "b": 12.627, "c": 5.787, "beta": 114.39}, "sites": [["Zn", "4e", 0, 0.2137, 0.25], ["Be", "8f", 0.2205, 0.4226, 0.331], ["Cl", "8f", 0.1064, 0.1064, 0.587], ["Cl", "8f", 0.12, 0.3034, 0.109], ["Cl", "8f", 0.1791, 0.4367, 0.6348]], "relaxed_in": "r²SCAN", "starting_structure": "a calculated one from the Alexandria database"}, "values": {"sites": {"Zn": {"Vzz_1e21_V_per_m2": -1.13, "asymmetry": 0.25, "isotope": "67Zn", "quadrupole_coupling_size_MHz": 3.34, "highest_NQR_line_MHz": 0.991}, "Be": {"Vzz_1e21_V_per_m2": 0.069, "asymmetry": 0.97, "isotope": "9Be", "quadrupole_coupling_size_MHz": 0.089, "highest_NQR_line_MHz": 0.051}, "Cl1": {"Vzz_1e21_V_per_m2": 12.4, "asymmetry": 0.81, "Vzz_axis": "at 34° to its shortest bond (to Be)", "isotope": "35Cl", "quadrupole_coupling_size_MHz": 24.4, "highest_NQR_line_MHz": 13.5}, "Cl2": {"Vzz_1e21_V_per_m2": 12.5, "asymmetry": 0.82, "Vzz_axis": "at 37° to its shortest bond (to Be)", "isotope": "35Cl", "quadrupole_coupling_size_MHz": 24.7, "highest_NQR_line_MHz": 13.7}, "Cl3": {"Vzz_1e21_V_per_m2": 11.5, "asymmetry": 0.79, "Vzz_axis": "at 31° to its shortest bond (to Be)", "isotope": "35Cl", "quadrupole_coupling_size_MHz": 22.7, "highest_NQR_line_MHz": 12.5}}}, "ground_state": {"method": "r²SCAN", "program": "dft", "energy_above_hull_meV_per_atom": 15, "magnetic_order": "none"}, "notes_on_the_results": {"notes": ["By Löwdin's projections, Cl1's p orbital along the axis of Vzz holds 1.71 electrons, and the two across it 1.89 each on average; Cl2's p orbital along the axis of Vzz holds 1.71 electrons, and the two across it 1.88 each on average; Cl3's p orbital along the axis of Vzz holds 1.60 electrons, and the two across it 1.86 each on average. These counts move charge from anions to cations, so they compare only between sites with like neighbours, and to about 0.03 electron. In our tests such counts followed large changes of a gradient, but not always those of about 10%.", "Where the asymmetry is near 1, Vzz's sign and axis say little."]}, "run_times": {"this_property": ["r²SCAN single point with electric field gradients (18 atoms, 90 k-points): 6 s on 16 vCPUs (Intel Xeon).", "r²SCAN single point (18 atoms, 90 k-points): 14 s on 16 vCPUs (Intel Xeon).", "Together these used 5.3 vCPU-minutes."]}}